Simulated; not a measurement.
{"formula": "TiIr2Pt", "space_group": "P4/mmm", "property": "electric field gradients and quadrupole couplings", "method": {"name": "r²SCAN", "program": "dft", "known_error": "These runs use's own PAW data, which differ from the ground state's."}, "notes": ["The gradients are for atoms at rest. Vzz is the tensor's principal value of largest size. A coupling is the size of eQVzz/h, for the isotope's tabulated quadrupole moment Q (Stone, IAEA, INDC(NDS)-0833, 2021).", "Spin–orbit coupling is left out, which can move the gradients at and beside Ir and Pt. In our tests it moved some heavy elements' by next to nothing, and Bi's in Bi₂Se₃ by over half.", "We haven't compared a gradient at Pt with measurement, so the known error doesn't cover it."], "caution": "Some of these results are doubtful; see the notes after them.", "values": {"sites": {"Ti": {"Vzz_1e21_V_per_m2": -0.85, "asymmetry": 0.0, "isotope": "49Ti", "quadrupole_coupling_size_MHz": 5.09, "highest_NQR_line_MHz": 1.09}, "Ir": {"Vzz_1e21_V_per_m2": 5.5, "asymmetry": 0.68, "Vzz_axis": "along c", "isotope": "191Ir", "quadrupole_coupling_size_MHz": 109, "highest_NQR_line_MHz": 58.3}, "Pt": {"Vzz_1e21_V_per_m2": -2.46, "asymmetry": 0.0}}}, "structure": {"cell": {"a": 3.891, "c": 3.819}, "sites": [["Ti", "1a", 0, 0, 0], ["Ir", "2e", 0, 0.5, 0.5], ["Pt", "1c", 0.5, 0.5, 0]], "relaxed_in": "r²SCAN", "starting_structure": "a calculated one from the Alexandria database"}, "ground_state": {"method": "r²SCAN", "program": "dft", "energy_above_hull_meV_per_atom": 1, "magnetic_order": "none"}, "notes_on_the_results": {"notes": ["By Löwdin's projections in the DFT code, Ir's d orbitals hold 7.95 electrons, and dxy + dx²−y² − (dxz + dyz)/2 − dz² is −0.05, with z along the axis of Vzz. These counts move charge from anions to cations, so they compare only between sites with like neighbours, and to about 0.03 electron. A positive imbalance makes Vzz more positive, but uneven p orbitals, which aren't counted, often outweigh it.", "The gradient at Pt is what is left of large parts that cancel.", "The gradient at Ir is less sure than the known error says.", "At Ti and Pt, a coarser mesh of k-points may change the gradient by up to a quarter, or by 0.04 × 10²¹ V/m² where it is small."]}, "run_times": {"this_property": ["r²SCAN single point with electric field gradients (4 atoms, 16,800 k-points): 38 s on 4 vCPUs (Intel Xeon).", "r²SCAN single point with electric field gradients on a coarser k-mesh as a check (4 atoms, 6,750 k-points): 74 s on 4 vCPUs (Intel Xeon).", "r²SCAN single point (4 atoms, 3,456 k-points): 20 s on 4 vCPUs (AMD EPYC).", "Together these used 8.8 vCPU-minutes."]}}